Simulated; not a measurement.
{"formula": "Cd(H2PO3)2·H2O", "space_group": "P-1", "property": "Seebeck coefficient against doping and temperature", "of": {"carriers": "holes"}, "method": {"name": "Boltzmann equation at a constant relaxation time, on HSE06's bands with spin–orbit coupling, as our own script fitted them to its levels and r²SCAN's", "program": "The DFT code and BoltzTraP2 26.3.1", "known_error": "In our only tests with gaps over 1 eV in r²SCAN, on three oxides and TiCoSb, whose gaps reach 2.2 eV, it fell short of all 14 measured coefficients, typically by a third."}, "notes": ["BoltzTraP2 interpolated the bands from 271 k-points that symmetry leaves distinct, and misses further points near the edges by about 2 meV.", "Each mass is that of one parabolic band with as many holes and the same conductivity or Seebeck coefficient.", "The values without an axis are for grains of all orientations side by side. In so low a symmetry the axes are the conductivity's principal ones, which are found anew at each doping and temperature.", "While one sign of carrier conducts, the coefficient depends on how the relaxation time changes with energy, and not on its length. The second set of values has scattering in proportion to the density of states, which in doped crystals missed measurements by more, nearly always falling short, and sometimes had the wrong sign.", "Doping only moves the Fermi level in the static crystal's bands, which is crude at 10²¹ per cm³. Phonon drag and polarons are left out, and whether the crystal can be so doped or so heated isn't calculated.", "The remaining notes are on the crystal's structure and ground state.", "The gap in r²SCAN+rVV10 is typically 20 to 30% too narrow, by our tests."], "caution": "Some of these results are doubtful; see the notes after them.", "structure": {"cell": {"a": 6.739, "b": 7.369, "c": 7.902, "alpha": 113.59, "beta": 111, "gamma": 94.9}, "sites": [["Cd", "2i", 0.0706, 0.2651, 0.3712], ["H", "2i", 0.1368, 0.8435, 0.0646], ["H", "2i", 0.1357, 0.4377, 0.9404], ["H", "2i", 0.31, 0.7698, 0.9758], ["H", "2i", 0.3714, 0.9501, 0.5994], ["H", "2i", 0.3944, 0.2551, 0.1264], ["H", "2i", 0.4841, 0.3104, 0.6987], ["P", "2i", 0.188, 0.2582, 0.8401], ["P", "2i", 0.3888, 0.7477, 0.5311], ["O", "2i", -0.0018, 0.0799, 0.7678], ["O", "2i", 0.1577, 0.7758, 0.9397], ["O", "2i", 0.1908, 0.6217, 0.5213], ["O", "2i", 0.2508, 0.2716, 0.6788], ["O", "2i", 0.3686, 0.6744, 0.3094], ["O", "2i", 0.3888, 0.2529, 0.3262], ["O", "2i", 0.4083, 0.2571, 0.0043]], "relaxed_in": "r²SCAN+rVV10", "starting_structure": "a measured one from the Crystallography Open Database"}, "values": {"net_doping_per_cm3": [1e+18, 1e+19, 1e+20, 1e+21], "seebeck_coefficient_microvolt_per_K": {"300 K": [706, 508, 311, 126], "600 K": [780, 581, 383, 189], "900 K": [822, 623, 425, 229]}, "seebeck_coefficient_with_scattering_by_density_of_states_microvolt_per_K": {"300 K": [648, 450, 256, 83], "600 K": [738, 540, 342, 153], "900 K": [788, 589, 392, 198]}, "seebeck_coefficient_by_axis_microvolt_per_K": {"best conducting": {"300 K": [710, 511, 314, 128], "600 K": [778, 579, 381, 186], "900 K": [814, 615, 417, 220]}, "second": {"300 K": [695, 496, 300, 110], "600 K": [760, 562, 364, 168], "900 K": [806, 608, 410, 215]}, "third": {"300 K": [728, 530, 334, 160], "600 K": [824, 625, 428, 234], "900 K": [865, 667, 468, 270]}}, "conductivity_over_relaxation_time_1e18_per_ohm_m_s": {"300 K": [0.0071, 0.07, 0.69, 5.8], "600 K": [0.0047, 0.047, 0.46, 4.1], "900 K": [0.0035, 0.035, 0.35, 3.2]}, "conductivity_over_relaxation_time_by_axis_1e18_per_ohm_m_s": {"best conducting": {"300 K": [0.011, 0.11, 1.1, 9.0], "600 K": [0.0072, 0.072, 0.71, 6.3], "900 K": [0.0052, 0.052, 0.52, 4.8]}, "second": {"300 K": [0.0078, 0.078, 0.76, 6.0], "600 K": [0.0046, 0.045, 0.45, 3.8], "900 K": [0.0031, 0.031, 0.31, 2.8]}, "third": {"300 K": [0.0026, 0.026, 0.25, 2.3], "600 K": [0.0023, 0.023, 0.23, 2.2], "900 K": [0.0021, 0.021, 0.21, 2.0]}}, "fermi_level_below_the_valence_band_top_eV": {"300 K": [-0.15, -0.09, -0.03, 0.04], "600 K": [-0.37, -0.25, -0.13, 0.0], "900 K": [-0.6, -0.42, -0.24, -0.05]}, "conductivity_mass_in_electron_masses": {"300 K": [4.0, 4.0, 4.1, 4.9], "600 K": [6.0, 6.1, 6.1, 6.8], "900 K": [8.1, 8.1, 8.2, 8.8]}, "seebeck_mass_in_electron_masses": {"300 K": [5.2, 5.2, 5.2, 4.8], "600 K": [4.6, 4.6, 4.6, 4.4], "900 K": [4.2, 4.2, 4.2, 4.1]}, "highest_power_factor_over_relaxation_time_1e10_W_per_m_K2_s": {"300 K": 10, "600 K": 15, "900 K": 17}, "doping_at_that_power_factor_per_cm3": {"300 K": 5e+20, "600 K": 1e+21, "900 K": 1e+21}, "seebeck_coefficient_at_that_power_factor_microvolt_per_K": {"300 K": 176, "600 K": 189, "900 K": 229}, "gap_of_these_bands_eV": 6.98}, "ground_state": {"method": "r²SCAN+rVV10", "program": "dft", "energy_above_hull_meV_per_atom": 9, "magnetic_order": "none"}, "notes_on_the_results": {"notes": ["The bands are r²SCAN's, corrected by a fit to HSE06's own levels at 37 k-points. Near the edges the fit misses a point that is left out of it by about 6 meV, on average.", "The bands have a gap of 6.98 eV, against a gap of 5.83 eV in r²SCAN with spin–orbit coupling.", "Within 0.3 eV of their top, the valence bands have maxima at a point near k = (0.27, −0.23, 0.15) (2 valleys), at the zone-boundary point k = (0, 0.5, −0.5) (one valley, 0.11 eV lower), at a point near k = (0.17, 0.18, −0.08) (2 valleys, 0.16 eV lower), at a point near k = (0.28, −0.48, 0.1) (2 valleys, 0.22 eV lower) and further off at other points. Here k is in the reciprocal axes of the conventional cell. Valleys with a barrier of under 15 meV between them count as one.", "The highest power factor is sought among the dopings of 10¹⁷ to 10²¹ per cm³ that give the coefficient the carriers' own sign, and leave the Fermi level within 0.5 eV of the gap. At 600 and 900 K it is still rising at one of those limits."]}, "run_times": {"this_property": ["r²SCAN single point, 2 runs (32 atoms): 7 s (36 k-points) and 15 s (150 k-points) on 16 vCPUs (AMD EPYC).", "r²SCAN single point with band energies, 3 runs (32 atoms, 36 k-points): from 11 s (bands at 53 k-points) to 18 s (bands at 125 k-points) on 16 vCPUs (AMD EPYC), summing to 41 s.", "r²SCAN+SOC single point with band energies, 6 runs (32 atoms, 36 k-points): from 19 s (bands at 7 k-points) to 55 s (bands at 71 k-points) on 16 vCPUs (AMD EPYC), summing to 3.8 min.", "Gaussian-process model of a hybrid's correction to the bands, 3 runs: 2 to 3 s each on 4 vCPUs (Intel Xeon), summing to 7 s.", "HSE06+SOC single point with band energies, 2 runs (32 atoms, 12 k-points, light settings): 1.8 min (bands at 12 k-points) and 2.0 min (bands at 18 k-points) on 16 vCPUs (AMD EPYC).", "BoltzTraP2, band interpolation and Boltzmann transport (32 atoms, 15 bands, 271 irreducible k-points): 6 s on 4 vCPUs (Intel Xeon).", "BoltzTraP2, band interpolation and search for valleys (32 atoms, 15 bands, 271 irreducible k-points): 3 s on 4 vCPUs (Intel Xeon).", "Together these used 2.3 vCPU-hours."]}}